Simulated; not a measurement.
{"formula": "Y2Co2Ga", "space_group": "C2/c", "property": "magnetic ground state among collinear orders", "method": {"name": "r²SCAN", "program": "dft", "known_error": "On metals of V to Ni other than oxides and halides in our tests, it told rightly whether a magnet has a net moment or is an antiferromagnet in 82 of 96, made strong magnets' net moments 14% too large on average, and gave moments to 13 of 22 that have no magnetic order. Its competing phases and elements may have used any of our builds. Put on one zero, their energies agreed within 0.13 meV per atom in nine of ten, but about one magnetic run in fifty ended in another state."}, "notes": ["The moments are spins alone, and a site's is that within a sphere whose radius is about 0.4 of its atom's shortest bond.", "r²SCAN puts the magnetic metals Cr, Fe and Co too low in energy beside many of their compounds, so one that has been made can seem unstable, most of all where that element is among its competing phases.", "Plain r²SCAN's moments in the antiferromagnetic metals that we tested were about right where the measured ones are large, but 1 to 2 μB too high where those are about 2 μB or less. Plain r²SCAN also gives moments, small or large, to many metals that have no magnetic order."], "caution": "Some of these results are doubtful; see the notes after them.", "values": {"magnetic_order": "antiferromagnetic", "kind_of_order_is_decided_in_this_method": true, "net_moment_μB_per_formula_unit": 0.0, "site_moments_μB": {"Co": [1.08, -1.08]}, "list_of_orders": [{"order": "the ground state's order (spins opposed in none of the Co–Co pairs at 2.26 Å, all at 3.10 Å and 2/3 at 4.13 Å)", "energy_meV_per_magnetic_atom": -7.3}, {"order": "spins opposed in none of the Co–Co pairs at 2.26 Å, none at 3.10 Å and all at 4.13 Å", "energy_meV_per_magnetic_atom": -1.5}, {"order": "parallel spins (0.8 μB on Co)", "energy_meV_per_magnetic_atom": 0}, {"order": "spins opposed in none of the Co–Co pairs at 2.26 Å, all at 3.10 Å and 1/3 at 4.13 Å", "energy_meV_per_magnetic_atom": 5.5}, {"order": "spins opposed in all of the Co–Co pairs at 2.26 Å, none at 3.10 Å and none at 4.13 Å (0.2 μB on Co)", "energy_meV_per_magnetic_atom": 68}]}, "structure": {"cell": {"a": 9.243, "b": 5.426, "c": 7.591, "beta": 103.97}, "sites": [["Y", "8f", 0.1472, 0.147, 0.1469], ["Co", "8f", 0.1448, 0.3519, 0.5072], ["Ga", "4e", 0, 0.631, 0.25]], "relaxed_in": "r²SCAN", "starting_structure": "a calculated one from the Open Quantum Materials Database"}, "ground_state": {"method": "r²SCAN", "program": "dft", "energy_above_hull_meV_per_atom": 91}, "notes_on_the_results": {"notes": ["By their coarse meshes of k-points, the list's energies can be several meV off.", "Another structure of this formula, one from the Materials Project in space group Immm, lies 21 meV per atom below the crystal.", "Spins are parallel out to 2.26 Å, and opposed in all of the Co–Co pairs at 3.10 Å and in all at 4.12 Å. The spins form (1 0 −1) layers 1.5 to 1.8 Å apart, two up and two down.", "This is the lowest state found from 13 collinear starts. The list's distances and energies, per Co, are from rougher runs with fewer k-points, on the structure relaxed from parallel spins. With the two compared states relaxed and with the full k-points, this state lies 8.8 meV per Co below parallel spins. The list leaves out further states, from +7.7 up."]}}